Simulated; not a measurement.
{"formula": "Sc2MnAg", "space_group": "P4/mmm", "property": "magnetic ground state among collinear orders", "method": {"name": "r²SCAN", "program": "dft", "known_error": "On metals of V to Ni other than oxides and halides in our tests, it told rightly whether a magnet has a net moment or is an antiferromagnet in 82 of 96, made strong magnets' net moments 14% too large on average, and gave moments to 13 of 22 that have no magnetic order. Its competing phases and elements may have used any of our builds. Put on one zero, their energies agreed within 0.13 meV per atom in nine of ten, but about one magnetic run in fifty ended in another state."}, "notes": ["The moments are spins alone, and a site's is that within a sphere whose radius is about 0.4 of its atom's shortest bond.", "Moments that are too large can reverse the polarisation's sign, as they do in iron.", "In our tests r²SCAN made most magnetic metals' net moments too large, a few by over half. A weak moment can be several times too large, and even a large one may not be real."], "caution": "Some of these results are doubtful; see the notes after them.", "values": {"magnetic_order": "ferromagnetic", "kind_of_order_is_decided_in_this_method": true, "net_moment_μB_per_formula_unit": 3.28, "magnetisation_T": 0.49, "site_moments_μB": {"Sc": -0.22, "Mn": 3.94}, "spin_polarisation_at_fermi_level_percent": -24, "list_of_orders": [{"order": "parallel spins", "energy_meV_per_magnetic_atom": 0}, {"order": "spins opposed in none of the Mn–Mn pairs at 3.45 Å and half at 6.58 Å", "energy_meV_per_magnetic_atom": 18.4}, {"order": "spins opposed in none of the Mn–Mn pairs at 3.45 Å and all at 6.58 Å", "energy_meV_per_magnetic_atom": 37}, {"order": "spins opposed in half of the Mn–Mn pairs at 3.45 Å and none at 6.58 Å", "energy_meV_per_magnetic_atom": 132}, {"order": "spins opposed in all of the Mn–Mn pairs at 3.45 Å and none at 6.58 Å", "energy_meV_per_magnetic_atom": 301}]}, "structure": {"cell": {"a": 3.451, "c": 6.593}, "sites": [["Sc", "2g", 0, 0, 0.2426], ["Mn", "1c", 0.5, 0.5, 0], ["Ag", "1d", 0.5, 0.5, 0.5]], "relaxed_in": "r²SCAN", "starting_structure": "a calculated one from the Alexandria database"}, "ground_state": {"method": "r²SCAN", "program": "dft", "energy_above_hull_meV_per_atom": 34}, "notes_on_the_results": {"notes": ["By their coarse meshes of k-points, the list's energies can be several meV off.", "The polarisation is averaged over about 0.1 eV, and is negative since it favours the minority spin.", "The crystal's relaxation moved far from the starting structure.", "This is the lowest state found from 11 collinear starts. The list's distances and energies, per Mn, are from rougher runs with fewer k-points, on the structure relaxed from parallel spins. With the two compared states relaxed and with the full k-points, the best other state of short period (spins opposed in none of the pairs at 3.45 Å and all at 6.58 Å) lies 38 meV per Mn higher. An order that turns over less often, as with two layers up and two down, or unevenly, as with one spin in four, lies closer to parallel spins, at +16.9 meV per Mn with the full k-points, but isn't counted as the best other state. The list leaves out further states, from +205 up."]}}